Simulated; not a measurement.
{"formula": "Ti3CoAu", "space_group": "Cmcm", "property": "electric field gradients and quadrupole couplings", "method": {"name": "r²SCAN", "program": "dft", "known_error": "These runs use the DFT code's usual PAW data, as the ground state did."}, "notes": ["The gradients are for atoms at rest. Vzz is the tensor's principal value of largest size. A coupling is the size of eQVzz/h, for the isotope's tabulated quadrupole moment Q (Stone, IAEA, INDC(NDS)-0833, 2021). A site's number counts its element's sites in the structure's order.", "Spin–orbit coupling is left out, which can move the gradients at and beside Au. In our tests it moved some heavy elements' by next to nothing, and Bi's in Bi₂Se₃ by over half.", "The gradients are those of the magnetic state, whose order, uneven filling of the orbitals or slight distortion can give a site a gradient or an asymmetry that the structure's symmetry forbids. Where it makes a site's atoms differ, the largest is given. An NQR line leaves out the hyperfine field of that order, which would split it.", "The remaining notes are on the crystal's structure and ground state.", "r²SCAN puts the magnetic metals Cr, Fe and Co too low in energy beside many of their compounds, so one that has been made can seem unstable, most of all where that element is among its competing phases.", "r²SCAN can give a metal moments that are too large, or that the real one lacks, and can choose the wrong order."], "caution": "Some of these results are doubtful; see the notes after them.", "values": {"sites": {"Ti1": {"Vzz_1e21_V_per_m2": 0.42, "asymmetry": 0.45, "isotope": "49Ti", "quadrupole_coupling_size_MHz": 2.5, "highest_NQR_line_MHz": 0.525}, "Ti2": {"Vzz_1e21_V_per_m2": -1.06, "asymmetry": 0.89, "isotope": "49Ti", "quadrupole_coupling_size_MHz": 6.33, "highest_NQR_line_MHz": 1.24}, "Ti3": {"Vzz_1e21_V_per_m2": 0.69, "asymmetry": 0.46, "isotope": "49Ti", "quadrupole_coupling_size_MHz": 4.1, "highest_NQR_line_MHz": 0.86}, "Co": {"Vzz_1e21_V_per_m2": -0.84, "asymmetry": 0.31, "isotope": "59Co", "quadrupole_coupling_size_MHz": 8.51, "highest_NQR_line_MHz": 1.81}, "Au": {"Vzz_1e21_V_per_m2": -14.4, "asymmetry": 0.26, "Vzz_axis": "along a", "isotope": "197Au", "quadrupole_coupling_size_MHz": 191, "highest_NQR_line_MHz": 96.6}}}, "structure": {"cell": {"a": 4.157, "b": 18.216, "c": 4.1}, "sites": [["Ti", "4c", 0, 0.0513, 0.25], ["Ti", "4c", 0, 0.6661, 0.25], ["Ti", "4c", 0, 0.8352, 0.25], ["Co", "4c", 0, 0.2444, 0.25], ["Au", "4c", 0, 0.4433, 0.25]], "relaxed_in": "r²SCAN", "starting_structure": "a calculated one from the Alexandria database"}, "ground_state": {"method": "r²SCAN", "program": "dft", "energy_above_hull_meV_per_atom": 92, "magnetic_order": "ferrimagnetic"}, "notes_on_the_results": {"notes": ["By Löwdin's projections in the DFT code, Au's d orbitals hold 9.52 electrons, and dxy + dx²−y² − (dxz + dyz)/2 − dz² is +0.02, with z along the axis of Vzz. These counts move charge from anions to cations, so they compare only between sites with like neighbours, and to about 0.03 electron. A positive imbalance makes Vzz more positive, but uneven p orbitals, which aren't counted, often outweigh it.", "The gradient at Au is less sure than the known error says. Those of linear gold(I) were 11 to 38% too small, and those of square-planar gold(III) up to 1.9 mm/s off, most of all where the measured one is near zero.", "At Ti1, Ti2, Ti3 and Co, a coarser mesh of k-points may change the gradient by up to a quarter, or by 0.04 × 10²¹ V/m² where it is small.", "Where the asymmetry is near 1, Vzz's sign and axis say little."]}, "run_times": {"this_property": ["r²SCAN single point with electric field gradients (10 atoms, 2,500 k-points, spin-polarised): 3.6 min on 16 vCPUs (Intel Xeon).", "r²SCAN single point with electric field gradients on a coarser k-mesh as a check (10 atoms, 1,200 k-points, spin-polarised): 90 s on 16 vCPUs (Intel Xeon).", "r²SCAN single point (10 atoms, 576 k-points, spin-polarised): 41 s on 16 vCPUs (AMD EPYC).", "Together these used 93 vCPU-minutes."]}}